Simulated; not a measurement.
{"formula": "Sr2ZnIrO6", "space_group": "I4/m", "property": "electric field gradients and quadrupole couplings", "method": {"name": "r²SCAN", "program": "dft", "known_error": "These runs use the DFT code's usual PAW data, as the ground state did."}, "notes": ["The gradients are for atoms at rest. Vzz is the tensor's principal value of largest size. A coupling is the size of eQVzz/h, for the isotope's tabulated quadrupole moment Q (Stone, IAEA, INDC(NDS)-0833, 2021). A site's number counts its element's sites in the structure's order.", "Spin–orbit coupling is left out, which can move the gradients at and beside Ir. In our tests it moved some heavy elements' by next to nothing, and Bi's in Bi₂Se₃ by over half.", "The gradients are those of the magnetic state, whose order, uneven filling of the orbitals or slight distortion can give a site a gradient or an asymmetry that the structure's symmetry forbids. Where it makes a site's atoms differ, the largest is given. An NQR line leaves out the hyperfine field of that order, which would split it.", "The gradient at Ir depends on how its open d shell is filled, which spin–orbit coupling, left out here, can change. In our tests on four salts of Fe with nearly degenerate d orbitals, the splittings were mostly 1.6 to 3 times too large.", "The remaining notes are on the crystal's structure and ground state.", "The magnetic orders were compared without spin–orbit coupling, which is strong on Ir, and can change which is lowest.", "r²SCAN can choose the wrong magnetic order, or give one to a crystal that really has none."], "caution": "The crystal's structure or ground state is in some doubt; see the notes after the results.", "values": {"sites": {"Sr": {"Vzz_1e21_V_per_m2": -4.38, "asymmetry": 0.0, "isotope": "87Sr", "quadrupole_coupling_size_MHz": 32.3, "highest_NQR_line_MHz": 5.39}, "Zn": {"Vzz_1e21_V_per_m2": 1.58, "asymmetry": 0.0, "isotope": "67Zn", "quadrupole_coupling_size_MHz": 4.66, "highest_NQR_line_MHz": 1.4}, "Ir": {"Vzz_1e21_V_per_m2": 2.24, "asymmetry": 0.0, "Vzz_axis": "along c (towards a neighbouring O)", "isotope": "191Ir", "quadrupole_coupling_size_MHz": 44.2, "highest_NQR_line_MHz": 22.1}, "O1": {"Vzz_1e21_V_per_m2": 9.1, "asymmetry": 0.0, "isotope": "17O", "quadrupole_coupling_size_MHz": 5.63, "highest_NQR_line_MHz": 1.69}, "O2": {"Vzz_1e21_V_per_m2": 9.19, "asymmetry": 0.03, "isotope": "17O", "quadrupole_coupling_size_MHz": 5.69, "highest_NQR_line_MHz": 1.71}}}, "structure": {"cell": {"a": 5.543, "c": 8.038}, "sites": [["Sr", "4d", 0, 0.5, 0.25], ["Zn", "2a", 0, 0, 0], ["Ir", "2b", 0, 0, 0.5], ["O", "4e", 0, 0, 0.2597], ["O", "8h", 0.2147, 0.3015, 0]], "relaxed_in": "r²SCAN", "starting_structure": "a calculated one from the Open Quantum Materials Database"}, "ground_state": {"method": "r²SCAN", "program": "dft", "energy_above_hull_meV_per_atom": 0, "magnetic_order": "antiferromagnetic"}, "notes_on_the_results": {"notes": ["By Löwdin's projections in the DFT code, Ir's d orbitals hold 6.55 electrons, and dxy + dx²−y² − (dxz + dyz)/2 − dz² is +0.01, with z along the axis of Vzz. These counts move charge from anions to cations, so they compare only between sites with like neighbours, and to about 0.03 electron. A positive imbalance makes Vzz more positive, but uneven p orbitals, which aren't counted, often outweigh it.", "The gradient at Ir is less sure than the known error says.", "The remaining notes are on the crystal's structure and ground state.", "Without a U, the gap in r²SCAN of a compound with moments on an open d shell can be several times too narrow."]}, "run_times": {"this_property": ["r²SCAN single point with electric field gradients (20 atoms, 150 k-points, spin-polarised): 41 s on 4 vCPUs (Intel Xeon).", "r²SCAN single point (20 atoms, 150 k-points, spin-polarised): 19 s on 16 vCPUs (AMD EPYC).", "Together these used 7.8 vCPU-minutes."]}}